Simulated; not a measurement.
{"formula": "TmMnO3", "space_group": "Pnma", "property": "refractive index and optical absorption", "method": {"name": "r²SCAN+U by independent particles, moved to HSE06's gap, without excitons, local fields, phonons or spin–orbit coupling", "program": "our DFT code", "known_error": "We have no test on magnets or with 4f electrons held in the core, and in our tests on 54 other crystals with direct gaps over 1.2 eV, it missed the refractive index measured below the gap by 3% on average."}, "notes": ["HSE06 can hold up moments and open a false gap in a compound that is really a metal, as many with one d electron or a mixed valence are.", "The onsets share the error of HSE06's gap. In our tests on 44 magnetic insulators of 3d metals, HSE06 missed the measured gap, mostly an edge of absorption, by 0.7 eV on average, and was usually too wide.", "Coordinates of k are in the reciprocal axes of the conventional cell.", "The remaining notes are on the crystal's structure and ground state.", "A real form can lie above another if it is made at high pressure or temperature. DFT can also misrank two forms, as r²SCAN puts rutile above anatase, and hcp Co above bcc.", "Tm is calculated as trivalent, with its 4f electrons held in the core, so their moment and levels are left out. Its PAW file is pslibrary's, regenerated with an added f projector that was set by agreement with VASP.", "Tm's empty 4f level may really lie below the conduction band, and narrow the gap.", "In our tests on oxides, the gap in r²SCAN with a U missed measured ones by 0.5 eV on average, and was about as often too wide as too narrow.", "r²SCAN+U can choose the wrong magnetic order, or give one to a crystal that really has none."], "caution": "Some of these results are doubtful; see the notes after them.", "values": {"refractive_index_at_long_wavelengths": 2.22, "electronic_permittivity": 4.93, "refractive_index_at_589_nm": 2.37, "refractive_index_at_589_nm_by_polarisation": {"along a": 2.37, "along b": 2.25, "along c": 2.48}, "birefringence_at_long_wavelengths": 0.144, "birefringence_at_589_nm": 0.233, "abbe_number": null, "onset_of_direct_absorption_at_1_per_μm_eV": 2.72, "onset_above_band_gap_eV": 0.77, "onset_of_direct_absorption_at_10_per_μm_eV": 2.96, "direct_absorption_at_589_nm_per_μm": 0.026, "efficiency_of_an_ideal_solar_cell_0.5_μm_thick_by_direct_absorption_percent": 6.4}, "structure": {"cell": {"a": 5.778, "b": 7.32, "c": 5.205}, "sites": [["Tm", "4c", 0.0856, 0.25, 0.4806], ["Mn", "4a", 0, 0, 0], ["O", "4c", 0.4546, 0.25, 0.6239], ["O", "8d", 0.1713, 0.5581, 0.6978]], "relaxed_in": "r²SCAN+U (U = 1.7 eV on Mn)", "starting_structure": "a calculated one from the Materials Project"}, "ground_state": {"method": "r²SCAN+U", "program": "our DFT code", "energy_above_hull_meV_per_atom": 30, "magnetic_order_without_4f_moments": "ferromagnetic"}, "notes_on_the_results": {"notes": ["Every transition is moved up by 1.40 eV, which makes the least direct gap 1.96 eV, as in HSE06. The band gap in HSE06 is 1.94 eV, and without phonons nothing is absorbed between the two.", "The transition across r²SCAN+U's least direct gap, at a point near k = (0.02, 0, 0.24), is forbidden or nearly so: its Kane energy 2|p|²/m is under 0.01 eV. No transition at that point up to 3.0 eV higher has a mean Kane energy of 1 eV.", "Direct absorption that is under 1 per μm, but can still matter in a thick piece, begins at the least direct gap of 1.96 eV.", "Some polarisation reaches 1 per μm at 2.70 eV, and at 2.98 eV all of them do, a spread of 0.28 eV. By axis, it is first reached at 2.70 eV along a, 2.98 eV along b and 2.73 eV along c.", "Up to 9 eV, the mean ε₂, smoothed, has peaks of 4.6 at 3.5 eV and 1.6 at 5.4 eV.", "Light of 589 nm lies above the direct gap, so the index there is the real part of a complex one, which we haven't tested and which can change fast with the wavelength. The mean index rises by 0.1875 from 656 to 486 nm, for an Abbe number of 7.3, which doesn't count, since the crystal absorbs at or near those wavelengths.", "Sunlight (AM1.5G) offers 15.9 mA/cm² above the band gap of 1.94 eV, of which a film 500 nm thick on a mirror, with no reflection at its front, absorbs 4.3. With only the radiative loss of a perfect absorber with that gap, a film's efficiency would be 6.4%. That is as uncertain as the absorption near the edge.", "The shift exceeds the gap that it corrects, so the strength of the absorption near the edge is uncertain. Where that absorption is strong, the index is uncertain too, even at long wavelengths. In a magnet one shift for all transitions is crude, and those within an ion's own shell, which colour many such crystals, are missing. The 4f electrons of Tm are held in the core, so every transition from or to them is missing, and the real crystal can absorb light below these onsets.", "The remaining notes are on the crystal's structure and ground state.", "The crystal lies 30 meV per atom above another structure of this formula, one from the Materials Project in space group P6_3cm.", "The gap depends on the magnetic order: on the k-points of the final runs in r²SCAN+U, an order with opposed spins at +3.8 meV per Mn has a gap about 0.8 eV wider than the given order's."]}, "run_times": {"this_property": ["Our DFT code, HSE06 single point with band energies (20 atoms, 36 k-points, bands at 7 k-points, spin-polarised): 5.9 min on 16 vCPUs (Intel Xeon).", "Our DFT code, r²SCAN+U single point with independent-particle optics, 2 runs (20 atoms, 192 k-points, spin-polarised): 37 s (1 k-point for the optics, 65 empty bands) and 11 min (92 empty bands) on 16 vCPUs (AMD EPYC).", "Together these used 4.7 vCPU-hours."]}}